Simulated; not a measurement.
{"material": "amorphous SiO₂/largely crystalline HfO₂ with an oxide layer of 50% Al and 50% Ba", "family": "dipole layers between amorphous silica and largely crystalline hafnia", "design": {"dopant": "Ba", "codopant": "Al", "share": 50}, "added_cations_1e14_per_cm2": {"Al": 3.63, "Ba": 3.63}, "method": "Learned potentials made this structure. NEP89 quenched the two films, and PET-MAD relaxed them, and then, with every mass set to 25 u, melted the middle of the stack at 5000 K, held it at 3200 K for 4.5 ps, cooled it to 1400 K in 9 ps and then to 100 K, and relaxed it. r²SCAN at 500 eV (PAW, Γ point, dipole correction) then relaxed it for up to 12 steps, towards 0.12 eV/Å. Atoms tagged 0 stayed where the potentials put them, and those tagged 2 moved as one body. The undoped stacks' and crystalline oxides' values were calculated beforehand in the DFT code, with the same PAW files. A threshold shift is the vacuum step of a blank, which is the same stack with a layer of HfO₂, less this stack's.", "check_against_measurements": "This method missed its check: for six elements, differences between mean shifts were 0.32 V off, where 0.25 was allowed and predicting no change gives 0.44. That supports a large change's direction, and not its size. The other quantities are unchecked. Measured with Al alone, in other stacks: +40 mV for each 10¹⁴/cm² (Suarez-Segovia et al., IEEE Electron Device Letters), and +0.12 V for 0.56 nm of its oxide (Zheng et al., IEEE Transactions on Electron Devices, 2022). No measured shift was compared for Ba.", "limits": "There is no silicon channel, gate metal or fixed charge, and the layer was put at the interface by hand. The potentials have no explicit long-range electrostatics. PET-MAD's energies favour large dipoles more than r²SCAN's do, so it probably exaggerates differences between layers. The slab's free faces can set its gap. The melt's height is fixed by an assumed volume for each oxide, which the added thickness mostly repeats.", "note": "This is one small glass. Its step scatters from glass to glass by 0.6 to 1.2 V, depending on the layer, so only the mean of many is a prediction. A state's shares are as the DFT code divides it among the atoms, and another division would give other shares.", "zero_of_the_shifts": "The blank only adds HfO₂ to HfO₂, which should shift nothing, yet its vacuum step lies 0.26 ± 0.05 V from that of the stack with no layer, for an unknown cause. So the zero of these shifts is unsure by about that much, and those from the blank were mostly more negative than the measured ones.", "threshold_shift_of_all_cells_V": {"mean": -0.695, "standard_error": 0.081, "cells": 128, "mean_from_the_stack_with_no_layer": -0.43}, "r2SCAN": {"vacuum_step_hafnia_less_silica_eV": 0.071, "slab_gap_eV": 3.688, "highest_filled_state_shares": {"O": 0.93, "Si": 0.0, "Hf": 0.07, "Al": 0.0, "Ba": 0.0}, "lowest_empty_state_shares": {"O": 0.65, "Si": 0.21, "Hf": 0.08, "Al": 0.02, "Ba": 0.04}, "threshold_shift_V": -1.047, "largest_force_left_eV_per_angstrom": 0.074, "dopants": {"Al": {"effective_coordination_number": 3.96, "oxygen_bond_angstrom": 1.76, "share_of_its_oxygens_on_Si": 0.38, "share_of_its_oxygens_on_Hf": 0.75}, "Ba": {"effective_coordination_number": 5.87, "oxygen_bond_angstrom": 2.733, "share_of_its_oxygens_on_Si": 0.32, "share_of_its_oxygens_on_Hf": 0.76}}, "Si_O_Si_bridges": 43, "oxygens_on_one_Si": 10, "O_O_bonds": 0}, "structure_from_the_learned_potentials": {"cell_angstrom": [10.5, 10.5, 29.0], "elements": "O O O O O O Si O Si Si Si O O O O O Si Si Si O O O O O O Si Si Si O O O Si O O O O Si O O O O Si O O O O Si Si O O Si Si O O Si O O O O O Si Si Si Si O O O Si O O O Si O O Hf O O Hf O Hf O O O Hf O Hf O O O O Hf O Hf Hf Hf Hf O O O O O O Hf O O O Hf O Hf O O O O Hf O O Hf Hf O O O Hf O O Hf O Hf O O O Hf Hf O O O Hf Hf O O O O Hf O O Al O O O O O Al Al Al O O O Ba O O Ba Ba Ba", "tags": "101110011011010001010010011000100001011110010000100011110011111001010101211122122221221112212111211211222111121122221212211221122111221221112221111111111111111111", "positions_angstrom": [[8.012, 2.437, 10.082], [5.072, 6.774, 6.492], [5.439, 6.179, 10.389], [8.878, 3.846, 12.179], [2.34, 7.477, 12.421], [7.881, 7.636, 6.154], [1.552, 8.604, 6.497], [6.854, 8.337, 10.832], [4.16, 5.258, 9.886], [4.148, 9.952, 6.329], [9.925, 8.285, 13.298], [2.804, 5.499, 10.77], [2.979, 3.093, 6.399], [3.879, 2.143, 12.479], [3.766, 5.393, 8.221], [9.77, 1.144, 8.586], [4.413, 2.364, 6.63], [7.499, 8.792, 9.413], [8.202, 1.289, 8.99], [4.664, 3.789, 10.486], [1.189, 4.68, 7.98], [5.832, 3.13, 6.322], [1.368, 1.171, 12.312], [2.469, 7.542, 7.361], [9.342, 5.638, 5.433], [1.978, 5.955, 12.119], [2.907, 0.88, 11.929], [9.357, 4.074, 5.88], [6.7, 7.83, 8.346], [0.802, 9.751, 7.36], [0.787, 6.98, 9.768], [0.252, 5.694, 8.842], [4.373, 0.968, 5.782], [9.897, 6.681, 7.841], [2.63, 5.498, 5.898], [8.135, 6.038, 11.122], [3.447, 0.871, 8.783], [0.759, 9.205, 13.571], [0.692, 9.744, 9.918], [6.455, 2.543, 12.125], [0.38, 5.524, 12.093], [7.42, 2.819, 6.602], [1.883, 1.278, 8.6], [8.763, 1.28, 12.394], [0.444, 3.66, 5.792], [4.423, 2.023, 8.218], [1.805, 4.212, 6.524], [0.62, 0.262, 8.6], [9.061, 8.471, 9.329], [3.784, 10.035, 7.922], [9.432, 7.019, 6.301], [6.34, 7.835, 6.768], [7.427, 10.418, 9.479], [9.931, 4.732, 9.837], [6.684, 6.767, 11.295], [2.548, 5.172, 13.458], [8.34, 2.939, 5.194], [7.462, 1.465, 7.535], [6.414, 6.946, 12.851], [3.526, 0.67, 10.407], [4.978, 3.249, 11.993], [9.473, 5.113, 11.342], [3.964, 5.118, 14.244], [3.541, 6.37, 6.946], [8.438, 3.956, 7.278], [9.96, 8.072, 11.694], [2.795, 9.296, 5.624], [8.056, 2.522, 11.704], [5.598, 9.187, 6.204], [8.875, 9.467, 13.643], [0.24, 7.899, 5.757], [10.435, 8.322, 10.172], [7.742, 3.058, 21.788], [1.454, 3.634, 16.831], [4.467, 6.786, 19.114], [5.202, 10.221, 15.319], [7.741, 10.06, 21.789], [3.903, 1.305, 22.285], [1.267, 8.923, 18.567], [1.238, 6.554, 23.38], [7.785, 1.307, 23.745], [10.27, 6.556, 21.986], [10.269, 3.056, 21.988], [8.385, 3.05, 19.474], [2.532, 4.804, 23.756], [1.238, 3.054, 23.381], [9.167, 8.405, 20.1], [8.401, 2.538, 17.544], [6.169, 6.382, 18.284], [7.785, 4.806, 23.743], [6.492, 3.053, 23.375], [4.269, 8.691, 17.881], [9.155, 4.805, 22.273], [4.973, 3.034, 19.678], [1.345, 9.733, 16.51], [4.728, 8.522, 16.023], [0.092, 1.304, 23.801], [8.902, 5.027, 20.134], [3.837, 4.233, 15.569], [5.346, 1.303, 23.806], [7.761, 5.67, 15.293], [6.465, 8.344, 19.829], [1.238, 10.053, 23.381], [0.091, 4.806, 23.802], [2.492, 6.558, 21.799], [6.398, 1.446, 19.577], [1.462, 2.231, 18.403], [6.63, 3.985, 19.266], [10.226, 10.046, 19.317], [10.268, 10.054, 21.99], [1.239, 0.691, 15.129], [8.988, 1.072, 20.158], [5.016, 10.054, 21.993], [6.492, 6.553, 23.374], [2.533, 1.308, 23.757], [5.345, 8.303, 23.806], [8.656, 7.496, 16.045], [9.155, 1.305, 22.273], [3.906, 1.217, 20.153], [2.49, 3.059, 21.798], [7.743, 6.558, 21.788], [7.205, 10.188, 19.776], [6.74, 8.021, 15.492], [2.533, 8.307, 23.755], [3.904, 8.304, 22.283], [8.944, 6.703, 17.825], [7.727, 6.701, 19.483], [5.345, 4.804, 23.806], [7.784, 8.306, 23.743], [0.098, 0.774, 17.58], [2.972, 10.046, 19.439], [10.272, 0.58, 13.71], [0.091, 8.303, 23.803], [5.016, 3.054, 21.993], [10.077, 8.894, 16.264], [6.492, 10.053, 23.375], [9.156, 8.304, 22.273], [2.696, 0.463, 17.569], [1.277, 0.714, 19.842], [9.09, 1.29, 15.208], [5.017, 6.553, 21.991], [3.903, 4.804, 22.285], [2.49, 10.06, 21.799], [4.198, 4.932, 20.166], [6.48, 6.507, 14.52], [3.442, 10.108, 12.817], [9.72, 7.042, 14.276], [8.327, 10.163, 18.056], [4.996, 4.4, 13.167], [3.624, 8.281, 20.231], [2.468, 8.817, 13.5], [3.008, 4.424, 17.118], [8.921, 0.979, 16.946], [4.69, 6.5, 14.774], [3.55, 3.106, 18.198], [3.094, 6.004, 17.857], [3.605, 1.634, 15.336], [2.79, 8.696, 15.266], [0.035, 3.273, 19.146], [6.504, 10.095, 13.062], [0.804, 6.086, 19.452], [9.571, 3.95, 15.642]]}, "structure_after_r2SCAN": {"cell_angstrom": [10.5, 10.5, 29.0], "elements": "O O O O O O Si O Si Si Si O O O O O Si Si Si O O O O O O Si Si Si O O O Si O O O O Si O O O O Si O O O O Si Si O O Si Si O O Si O O O O O Si Si Si Si O O O Si O O O Si O O Hf O O Hf O Hf O O O Hf O Hf O O O O Hf O Hf Hf Hf Hf O O O O O O Hf O O O Hf O Hf O O O O Hf O O Hf Hf O O O Hf O O Hf O Hf O O O Hf Hf O O O Hf Hf O O O O Hf O O Al O O O O O Al Al Al O O O Ba O O Ba Ba Ba", "tags": "101110011011010001010010011000100001011110010000100011110011111001010101211122122221221112212111211211222111121122221212211221122111221221112221111111111111111111", "positions_angstrom": [[7.939, 2.503, 9.988], [5.072, 6.774, 6.492], [5.378, 6.22, 10.338], [8.847, 3.822, 12.128], [2.3, 7.465, 12.315], [7.881, 7.636, 6.154], [1.552, 8.604, 6.497], [6.882, 8.338, 10.795], [4.133, 5.256, 9.873], [4.148, 9.952, 6.329], [9.854, 8.25, 13.179], [2.754, 5.455, 10.715], [2.979, 3.093, 6.399], [3.848, 2.147, 12.43], [3.766, 5.393, 8.221], [9.77, 1.144, 8.586], [4.413, 2.364, 6.63], [7.52, 8.803, 9.392], [8.202, 1.289, 8.99], [4.661, 3.791, 10.437], [1.189, 4.68, 7.98], [5.832, 3.13, 6.322], [1.322, 1.192, 12.147], [2.469, 7.542, 7.361], [9.342, 5.638, 5.433], [1.92, 5.943, 12.049], [2.87, 0.89, 11.872], [9.357, 4.074, 5.88], [6.7, 7.83, 8.346], [0.802, 9.751, 7.36], [0.819, 6.99, 9.708], [0.252, 5.694, 8.842], [4.373, 0.968, 5.782], [9.897, 6.681, 7.841], [2.63, 5.498, 5.898], [8.045, 5.992, 11.09], [3.447, 0.871, 8.783], [0.679, 9.192, 13.41], [0.708, 9.737, 9.901], [6.423, 2.56, 12.082], [0.328, 5.518, 12.021], [7.42, 2.819, 6.602], [1.883, 1.278, 8.6], [8.716, 1.23, 12.16], [0.444, 3.66, 5.792], [4.423, 2.023, 8.218], [1.805, 4.212, 6.524], [0.62, 0.262, 8.6], [9.082, 8.514, 9.235], [3.784, 10.035, 7.922], [9.432, 7.019, 6.301], [6.34, 7.835, 6.768], [7.427, 10.425, 9.472], [9.879, 4.752, 9.798], [6.626, 6.782, 11.248], [2.464, 5.151, 13.38], [8.34, 2.939, 5.194], [7.462, 1.465, 7.535], [6.288, 7.005, 12.772], [3.561, 0.656, 10.381], [4.942, 3.254, 11.95], [9.411, 5.111, 11.309], [3.88, 5.12, 14.154], [3.541, 6.37, 6.946], [8.438, 3.956, 7.278], [9.907, 7.988, 11.581], [2.795, 9.296, 5.624], [8.003, 2.529, 11.615], [5.598, 9.187, 6.204], [8.781, 9.418, 13.441], [0.24, 7.899, 5.757], [10.439, 8.316, 10.108], [7.437, 3.035, 21.503], [1.268, 3.712, 16.623], [4.316, 6.791, 18.938], [5.076, 10.222, 15.206], [7.436, 10.036, 21.504], [3.598, 1.281, 22.0], [1.024, 8.935, 18.331], [0.933, 6.53, 23.095], [7.48, 1.283, 23.46], [9.965, 6.532, 21.701], [9.964, 3.032, 21.703], [8.109, 3.002, 19.171], [2.227, 4.781, 23.471], [0.933, 3.03, 23.096], [8.86, 8.404, 19.818], [8.096, 2.435, 17.254], [5.99, 6.396, 17.987], [7.48, 4.783, 23.458], [6.187, 3.03, 23.09], [4.098, 8.806, 17.732], [8.85, 4.781, 21.988], [4.73, 3.001, 19.432], [1.178, 9.742, 16.305], [4.603, 8.531, 15.913], [-0.213, 1.281, 23.516], [8.608, 4.99, 19.85], [3.766, 4.229, 15.466], [5.041, 1.28, 23.521], [7.638, 5.687, 15.109], [6.159, 8.274, 19.613], [0.933, 10.03, 23.096], [-0.214, 4.782, 23.517], [2.187, 6.534, 21.514], [6.105, 1.368, 19.296], [1.218, 2.234, 18.174], [6.361, 3.915, 18.891], [9.955, 10.053, 19.056], [9.963, 10.03, 21.704], [1.114, 0.721, 14.936], [8.692, 1.039, 19.868], [4.711, 10.031, 21.708], [6.187, 6.53, 23.089], [2.228, 1.284, 23.472], [5.04, 8.28, 23.521], [8.534, 7.497, 15.858], [8.85, 1.281, 21.988], [3.616, 1.213, 19.888], [2.185, 3.035, 21.513], [7.438, 6.535, 21.503], [6.916, 10.121, 19.49], [6.619, 8.048, 15.363], [2.228, 8.283, 23.47], [3.6, 8.28, 21.998], [8.839, 6.697, 17.612], [7.533, 6.682, 19.216], [5.04, 4.78, 23.521], [7.479, 8.282, 23.458], [-0.147, 0.774, 17.327], [2.711, 10.029, 19.218], [10.176, 0.558, 13.529], [-0.214, 8.28, 23.518], [4.711, 3.031, 21.708], [9.902, 8.949, 16.012], [6.187, 10.03, 23.09], [8.851, 8.281, 21.988], [2.45, 0.498, 17.367], [0.991, 0.731, 19.592], [8.901, 1.234, 14.943], [4.712, 6.53, 21.706], [3.598, 4.78, 22.0], [2.185, 10.037, 21.514], [3.975, 4.92, 19.892], [6.331, 6.532, 14.424], [3.372, 10.106, 12.744], [9.677, 7.005, 14.149], [8.073, 10.089, 17.769], [4.938, 4.432, 13.084], [3.301, 8.23, 19.966], [2.386, 8.814, 13.386], [2.825, 4.467, 16.94], [8.678, 0.9, 16.668], [4.554, 6.525, 14.661], [3.31, 3.096, 17.968], [2.944, 6.068, 17.624], [3.513, 1.653, 15.306], [2.664, 8.691, 15.143], [-0.286, 3.26, 18.788], [6.417, 10.123, 13.019], [0.619, 6.126, 19.205], [9.376, 3.913, 15.534]]}, "run_times": ["melt and quench of 2 cells with the learned potential PET-MAD, 64 runs (162 atoms): 2,515 to 5,271 s each on 4 vCPUs (AMD EPYC, Intel Xeon).", "r²SCAN relaxation, 128 runs (162 atoms): 84 to 915 s each on 16 vCPUs (AMD EPYC, Intel Xeon).", "HSE06 single point, 4 runs (162 atoms): 379 to 1,149 s each on 16 vCPUs (AMD EPYC, Intel Xeon)."]}